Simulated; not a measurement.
{"formula": "CsMnBr3", "space_group": "P6_3/mmc", "property": "band gap", "method": {"name": "HSE06, without phonons or spin–orbit coupling", "program": "dft", "known_error": "We have no test on such salts of divalent manganese, and in our tests on ten ionic halides without moments, to which it gave 4 to 6 eV, HSE06 was 1.1 to 2.6 eV narrower than the measured band gap."}, "notes": ["Whether the gap is direct is judged in the zone of the magnetic cell, which is twice as large as the crystal's primitive cell and folds its bands.", "Excitations within a partly filled d shell can absorb light far below this gap.", "The remaining notes are on the crystal's structure and ground state.", "r²SCAN+U+rVV10 can choose the wrong magnetic order, or give one to a crystal that really has none."], "values": {"band_gap_eV": 4.75, "gap_type": "direct", "least_direct_gap_eV": 4.75, "sizes_of_the_largest_moments_within_atomic_spheres_μB": {"Mn": 4.54}}, "measured": ["Measured: ordered moment 3.5 μB (CsNiCl3 type, for Mn, 4.5 K).", "Measured: ordered moment 3.3 μB (for Mn, neutron diffraction).", "Measured: ordered moment 3.3 μB (for Mn, extrapolated to 0 K, by neutron scattering)."], "structure": {"cell": {"a": 7.565, "c": 6.441}, "sites": [["Cs", "2c", "1/3", "2/3", 0.25], ["Mn", "2a", 0, 0, 0], ["Br", "6h", 0.8359, 0.6718, 0.25]], "relaxed_in": "r²SCAN+U+rVV10 (U = 1.7 eV on Mn)", "starting_structure": "a measured one from the Crystallography Open Database"}, "ground_state": {"method": "r²SCAN+U+rVV10", "program": "dft", "energy_above_hull_meV_per_atom": 0, "band_gap_eV": 4.05, "magnetic_order": "antiferromagnetic"}, "run_times": {"this_property": ["HSE06 single point with band energies (20 atoms, 8 k-points, bands at 5 k-points, spin-polarised): 45 s on 16 vCPUs (AMD EPYC)."]}}